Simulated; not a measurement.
{"material": "amorphous Al₄₈Hf₂₆Mg₂₁Si₅ oxynitride with 43% N", "family": "amorphous high-κ oxides", "design": {"base": "Al", "second": "Hf", "second_percent": 26, "third": "Si", "third_percent": 5, "fourth": "Mg", "fourth_percent": 21, "nitrogen": 43}, "nominal_atomic_percent": {"Al": 21.09, "Hf": 11.42, "Mg": 9.23, "N": 24.1, "O": 31.95, "Si": 2.2}, "method": "One cell of this glass, which learned potentials quenched from the melt and DFT then relaxed. One cell's values scatter about the glass's. Springs kept the hot anions from pairing. So fast a quench leaves more disorder than a real glass has, and the composition may really crystallise or unmix. VASP then calculated the cells in r²SCAN+rVV10 at one k-point, without spin. A cell counts as relaxed if no force is over 0.15 eV/Å. A learned potential proposes how the ions follow a strain or a field, and directions in which it slides are pinned. That can leave one cell's modulus a fifth too high. The moduli are Voigt's averages, an upper bound. Neighbours are counted within 1.32 times the cation's usual distance to its three nearest anions, and their means are over the cations. The mean bond length averages each kind of bond's median. The formation energy is from the elements' crystals and molecules, whose runs had their own cutoff and k-meshes, with no correction. The electrons' responses are plain r²SCAN's. The spectrum is of independent electrons on a finer mesh, with the empty bands raised by HSE06's shift. Tauc's line is fitted where α is 30,000 to 200,000 per cm, and no gap is given where it ends well below the cells' lowest transitions. The index is at 633 nm, from ε∞ in a finite field, with that spectrum's dispersion.", "check_against_measurements": {"summary": "Against measurements on dense films and bulk glasses of oxides and oxynitrides, this method's mean error, and its root-mean-square error in a change, were: density 1% low and 5% (45 cases); Young's modulus 18% low and 21% (29 cases); index 1% high and 3% (34 cases); dielectric constant κ 3% low and 37% (76 cases); Tauc gap 13% low and 23% (31 cases, and 1 with no value). Over amorphous materials of all sorts, they were 1% high and 2% for 50 bond lengths, and 1% high and 13% for 53 coordination numbers. No formation energy or thermal conductivity was compared.", "properties": {"density": {"bar": "met", "least_change_taken_as_resolved": "12%"}, "Young's modulus": {"bar": "missed, with an error in a change of 21% (23% among films), against a bar of 11% and 64% for predicting no change", "least_change_taken_as_resolved": "26%"}, "refractive index": {"bar": "missed, with an error in a change of 4.1% among films, against a bar of 3.5% and 19% for predicting no change", "least_change_taken_as_resolved": "7%"}, "dielectric constant κ": {"bar": "missed, with an error in a change of 37% (45% among films), against a bar of 15% and 90% for predicting no change", "least_change_taken_as_resolved": "57%"}, "Tauc gap": {"bar": "missed, with an error in a change of 23%, against a bar of 9% and 39% for predicting no change", "least_change_taken_as_resolved": "26%"}, "mean bond length": {"bar": "missed, with an error in a change of 2.7% among films, against a bar of 2% and 22% for predicting no change", "least_change_taken_as_resolved": "4%"}, "mean coordination number": {"bar": "missed, with an error in a change of 13% (15% among films), against a bar of 10% and 69% for predicting no change", "least_change_taken_as_resolved": "17%"}}}, "atoms_in_the_cell": {"Al": 21, "Hf": 11, "Mg": 9, "N": 23, "O": 32, "Si": 2}, "density_g_per_cm3": 4.993, "youngs_modulus_gpa": 141.952, "mean_coordination": 4.628, "mean_bond_length_angstrom": 1.957, "formation_energy_ev_per_atom": -2.439, "static_dielectric_constant": 11.904, "refractive_index": 1.975, "tauc_gap_ev": 3.821, "bulk_modulus_gpa": 116.515, "shear_modulus_gpa": 54.726, "electronic_dielectric_constant": 3.753, "hse06_gap_between_levels_at_gamma_ev": 3.643, "failures": [], "structure_from_the_learned_potential": {"cubic_cell_side_angstrom": 10.673, "positions_angstrom": {"Al": [[6.592, 9.744, 10.483], [9.719, 9.897, 7.969], [1.919, 0.943, 3.238], [4.039, 9.709, 1.947], [3.213, 8.007, 10.337], [3.667, 9.408, 7.637], [0.327, 1.935, 9.192], [3.121, 0.604, 10.196], [4.055, 2.044, 2.227], [6.869, 8.465, 7.61], [9.055, 3.767, 3.973], [7.758, 0.131, 5.849], [5.153, 4.847, 3.355], [4.029, 6.731, 1.79], [2.85, 6.468, 7.572], [1.947, 4.436, 3.185], [1.005, 9.657, 5.344], [5.58, 6.455, 6.12], [0.927, 8.116, 8.214], [0.746, 6.357, 1.094], [3.263, 8.077, 4.716]], "Hf": [[8.454, 1.109, 10.55], [5.648, 4.331, 8.23], [5.548, 0.993, 7.951], [6.172, 2.625, 5.187], [8.965, 8.204, 0.012], [9.582, 0.762, 3.858], [3.541, 4.25, 5.899], [0.617, 2.548, 5.706], [8.876, 3.02, 7.188], [0.271, 5.8, 5.631], [8.587, 4.457, 0.03]], "Mg": [[7.248, 9.465, 2.528], [8.288, 8.291, 5.004], [0.234, 4.862, 8.696], [10.607, 7.851, 3.383], [5.772, 2.534, 10.565], [6.356, 6.647, 9.995], [0.838, 9.754, 0.664], [4.038, 0.482, 5.1], [0.62, 2.313, 1.367]], "N": [[2.934, 9.65, 0.443], [8.025, 6.371, 0.639], [7.95, 4.702, 2.779], [0.94, 6.383, 7.49], [8.401, 10.023, 0.875], [9.606, 4.205, 5.689], [7.587, 2.676, 0.913], [5.435, 3.134, 2.78], [10.437, 8.836, 9.418], [8.297, 9.458, 6.94], [6.013, 0.728, 5.905], [6.69, 0.723, 9.634], [3.669, 0.447, 3.077], [2.807, 8.05, 8.532], [1.703, 4.317, 4.999], [0.522, 2.948, 7.721], [1.387, 0.793, 4.947], [6.837, 3.045, 7.1], [3.664, 4.872, 7.774], [5.427, 4.842, 5.17], [7.805, 2.332, 3.831], [7.285, 8.381, 9.473], [9.343, 1.367, 5.842]], "O": [[7.843, 7.654, 3.02], [3.491, 5.313, 2.867], [9.607, 0.871, 8.77], [10.672, 7.961, 1.424], [10.426, 2.752, 3.38], [5.39, 9.454, 7.828], [0.564, 0.496, 2.174], [2.317, 2.748, 2.501], [3.295, 9.492, 5.857], [7.875, 10.241, 4.149], [1.484, 1.249, 10.291], [4.143, 1.668, 0.536], [6.066, 6.37, 7.858], [6.55, 7.827, 5.822], [3.879, 8.158, 3.001], [10.258, 9.565, 4.268], [1.531, 7.987, 4.65], [5.778, 6.154, 2.353], [4.728, 7.274, 0.209], [10.03, 2.659, 10.6], [4.814, 2.619, 8.844], [5.709, 9.69, 1.362], [3.549, 0.326, 8.459], [4.054, 2.397, 5.626], [9.672, 6.951, 4.831], [3.767, 6.848, 5.926], [0.707, 5.526, 2.643], [0.589, 9.459, 7.044], [10.595, 5.356, 10.589], [6.409, 4.549, 10.049], [8.905, 4.363, 8.751], [2.422, 6.787, 0.765]], "Si": [[7.146, 3.125, 2.467], [7.472, 6.284, 2.24]]}}, "structure_relaxed_by_dft": {"cubic_cell_side_angstrom": 10.656, "positions_angstrom": {"Al": [[6.576, 9.739, 10.471], [9.7, 9.882, 7.955], [1.911, 0.95, 3.228], [4.026, 9.696, 1.95], [3.214, 7.986, 10.329], [3.646, 9.401, 7.628], [0.33, 1.933, 9.18], [3.112, 0.603, 10.186], [4.049, 2.046, 2.227], [6.844, 8.453, 7.6], [9.055, 3.771, 3.951], [7.761, 0.134, 5.842], [5.166, 4.843, 3.365], [4.029, 6.719, 1.806], [2.839, 6.443, 7.57], [1.939, 4.43, 3.184], [0.991, 9.617, 5.333], [5.579, 6.446, 6.107], [0.923, 8.1, 8.207], [0.75, 6.353, 1.103], [3.238, 8.044, 4.711]], "Hf": [[8.446, 1.106, 10.529], [5.66, 4.315, 8.21], [5.537, 0.995, 7.931], [6.181, 2.606, 5.158], [8.946, 8.204, 0.025], [9.596, 0.752, 3.845], [3.548, 4.266, 5.873], [0.619, 2.541, 5.704], [8.872, 3.017, 7.18], [0.285, 5.815, 5.607], [8.566, 4.452, 0.035]], "Mg": [[7.238, 9.463, 2.529], [8.263, 8.294, 5.001], [0.235, 4.852, 8.69], [10.525, 7.808, 3.37], [5.76, 2.534, 10.543], [6.343, 6.641, 9.973], [0.839, 9.743, 0.66], [4.045, 0.471, 5.088], [0.617, 2.313, 1.36]], "N": [[2.929, 9.63, 0.446], [8.018, 6.367, 0.625], [7.951, 4.7, 2.755], [0.935, 6.37, 7.474], [8.387, 10.028, 0.887], [9.618, 4.184, 5.668], [7.578, 2.671, 0.898], [5.436, 3.128, 2.784], [10.418, 8.832, 9.41], [8.277, 9.436, 6.933], [5.997, 0.714, 5.874], [6.683, 0.727, 9.614], [3.66, 0.45, 3.077], [2.804, 8.028, 8.524], [1.704, 4.311, 4.996], [0.516, 2.958, 7.713], [1.324, 0.771, 4.913], [6.827, 3.002, 7.092], [3.672, 4.853, 7.756], [5.466, 4.827, 5.176], [7.819, 2.325, 3.803], [7.277, 8.382, 9.463], [9.326, 1.359, 5.849]], "O": [[7.874, 7.659, 2.985], [3.496, 5.298, 2.884], [9.592, 0.873, 8.751], [0.006, 7.954, 1.423], [10.428, 2.751, 3.373], [5.371, 9.451, 7.82], [0.546, 0.497, 2.17], [2.316, 2.749, 2.491], [3.26, 9.468, 5.843], [7.876, 10.226, 4.144], [1.467, 1.231, 10.288], [4.136, 1.665, 0.538], [6.067, 6.378, 7.847], [6.516, 7.834, 5.798], [3.856, 8.148, 3.007], [10.23, 9.517, 4.255], [1.5, 7.914, 4.661], [5.781, 6.161, 2.371], [4.728, 7.254, 0.223], [10.021, 2.672, 10.574], [4.808, 2.627, 8.834], [5.696, 9.686, 1.368], [3.53, 0.338, 8.448], [4.047, 2.403, 5.571], [9.606, 6.918, 4.841], [3.75, 6.805, 5.907], [0.694, 5.535, 2.664], [0.581, 9.436, 7.034], [10.583, 5.37, 10.571], [6.408, 4.546, 10.037], [8.884, 4.374, 8.73], [2.427, 6.761, 0.775]], "Si": [[7.146, 3.12, 2.452], [7.474, 6.279, 2.226]]}}, "run_times": ["melt and quench on the learned potential PET-MAD-S 1.6 (with VASP's single points, to correct its pressure), 6 runs (98 to 102 atoms): 8,183 to 12,867 s each on 4 vCPUs (AMD EPYC).", "r²SCAN+rVV10 relaxation in VASP, 6 runs (98 to 102 atoms): 226 to 535 s each on 16 vCPUs (AMD EPYC, Intel Xeon).", "r²SCAN response to a field in VASP, 4 runs (98 to 100 atoms): 552 to 1,668 s each on 16 vCPUs (AMD EPYC, Intel Xeon).", "r²SCAN+rVV10 force constants in VASP, 4 runs (98 to 100 atoms): 471 to 592 s each on 16 vCPUs (AMD EPYC).", "r²SCAN+rVV10 elastic constants in VASP, 6 runs (98 to 102 atoms): 553 to 1,174 s each on 16 vCPUs (AMD EPYC, Intel Xeon).", "HSE06 levels in VASP, 4 runs (98 to 100 atoms): 92 to 380 s each on 16 vCPUs (AMD EPYC).", "r²SCAN optical spectrum in VASP, 4 runs (98 to 100 atoms): 414 to 504 s each on 16 vCPUs (AMD EPYC, Intel Xeon)."]}